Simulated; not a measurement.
{"formula": "CsInNpCl6", "space_group": "P312", "property": "Bader charges", "method": {"name": "r²SCAN+U (U = 1 eV on Np), with Bader's analysis of the density", "program": "our DFT code", "known_error": "In our tests on over 100 crystals, our DFT code's and VASP's mean charges of an element differed by 0.01 e in the median, and by about 0.3 e at most, in perchlorates, where our DFT code's match a calculation with all the electrons."}, "notes": ["A Bader charge is not an oxidation state: in a salt it's usually smaller, and in an alloy it also counts how the atoms share the space.", "Our own script averages the atoms' charges, and gives any maximum of the density on a bond between two like atoms of a non-metal or metalloid to those atoms.", "The values leave out spin–orbit coupling.", "The remaining notes are on the crystal's structure and ground state.", "The ground state's moments on neptunium are the spins alone, without the orbital moments that spin–orbit coupling brings. The real moments on neptunium, and their order, may be quite different, or they may vanish.", "r²SCAN+U can choose the wrong magnetic order, or give one to a crystal that really has none."], "caution": "The crystal's structure or ground state is in some doubt; see the notes after the results.", "values": {"mean_charges_e": {"Cs": 0.91, "In": 0.84, "Np": 2.36, "Cl": -0.68}, "mean_basin_volumes_Å3": {"Cs": 40.2, "In": 31.9, "Np": 18.5, "Cl": 36.0}}, "structure": {"cell": {"a": 7.794, "c": 6.885}, "sites": [["Cs", "1a", 0, 0, 0], ["In", "1d", "1/3", "2/3", 0.5], ["Np", "1f", "2/3", "1/3", 0.5], ["Cl", "6l", 0.397, 0.0495, 0.7162]], "relaxed_in": "r²SCAN+U (U = 1 eV on Np)", "starting_structure": "a calculated one from the Alexandria database"}, "ground_state": {"method": "r²SCAN+U", "program": "our DFT code", "energy_above_hull_meV_per_atom": 131, "magnetic_order": "ferromagnetic", "kind_of_order_is_decided_in_this_method": false}, "notes_on_the_results": {"notes": ["The basins leave out 15% of the cell, where the density is under 0.001 electrons per bohr³.", "The remaining notes are on the crystal's structure and ground state.", "The magnetic order is undecided, since the lowest states are too close to rank with confidence.", "The gap depends on the order: in r²SCAN+U and on the same k-points, another state, with opposed spins and no net moment, has a gap that is 0.08 eV wider."]}, "run_times": {"this_property": ["Our DFT code, r²SCAN+U single point with Bader charges (9 atoms, 192 k-points, spin-polarised): 2.1 min on 4 vCPUs (Intel Xeon)."]}}